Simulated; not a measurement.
{"formula": "Ti6MoGa", "space_group": "P-6m2", "property": "relaxed structure and formation energy", "method": {"name": "r²SCAN", "program": "dft", "known_error": "On alloys and other crystals with few anions or none in our tests, it missed measured formation enthalpies by 0.05 eV per atom and volumes by 1.5% on average. Its competing phases and elements may have used any of our builds. Put on one zero, their energies agreed within 0.13 meV per atom in nine of ten, but about one magnetic run in fifty ended in another state."}, "notes": ["A learned potential took the relaxation's first steps, and DFT finished it. No distortion of lower symmetry was looked for, except any that an order of spins or orbitals brings, so the crystal may be unstable against one.", "The hull is built from a list of measured and predicted phases of these elements, in the same method. Most of those were relaxed by a learned potential and then loosely by DFT, which in a few left the potential's cell as it was.", "In our tests the cohesive energies of 22 transition metals missed by 0.4 eV per atom on average, and a compound carries its elements' errors in proportion.", "The states at the Fermi level are averaged over about 0.1 eV.", "A label such as Ti1 counts that element's sites, in the structure's order.", "The formation energy is relative to ω-Ti (lower in r²SCAN than its usual form), bcc Mo and α-Ga.", "Our list of phases has no other structure of this formula, so none was compared."], "values": {"formation_energy_eV_per_atom": -0.083, "energy_above_hull_meV_per_atom": 130, "cohesive_energy_eV_per_atom": 4.65, "band_gap_eV": 0.0, "states_at_fermi_level_per_eV_per_atom": 0.94, "unenhanced_sommerfeld_coefficient_mJ_per_K2_per_mol_of_atoms": 2.22, "density_g_per_cm3": 5.68, "volume_Å3_per_atom": 16.56, "magnetic_order": "none", "dimensions_of_bonding": 3, "is_polar": false, "nearest_neighbours_Å": {"Ti–Ti": 2.8, "Ti–Ga": 2.83, "Ti–Mo": 2.83}, "neighbours": {"Ti1": "8 Ti (2 at 2.80, 4 at 2.88 and 2 at 2.94 Å), 2 Ga at 2.83 Å and 2 Mo at 2.87 Å [anticuboctahedron]", "Ti2": "8 Ti (2 at 2.80, 4 at 2.88 and 2 at 2.94 Å), 2 Mo at 2.83 Å and 2 Ga at 2.87 Å [anticuboctahedron]", "Mo": "12 Ti (6 at 2.83 and 6 at 2.87 Å) [anticuboctahedron]", "Ga": "12 Ti (6 at 2.83 and 6 at 2.87 Å) [anticuboctahedron]"}, "lowest_mixture_of_other_formulas": [{"formula": "Ti2MoGa", "space_group": "Cmcm", "share_of_atoms": 0.5, "formation_energy_eV_per_atom": -0.426, "structure_is_from": "our own calculations"}, {"formula": "Ti", "share_of_atoms": 0.5}], "energy_above_that_mixture_meV_per_atom": 130}, "structure": {"cell": {"a": 5.739, "c": 4.645}, "sites": [["Ti", "3j", 0.4962, 0.5038, 0], ["Ti", "3k", 0.8376, 0.1624, 0.5], ["Mo", "1a", 0, 0, 0], ["Ga", "1d", "1/3", "2/3", 0.5]], "relaxed_in": "r²SCAN", "before_relaxation": {"source": "a calculated one from the Open Quantum Materials Database", "space_group": "P-6m2", "cell": {"a": 5.722, "c": 4.66}, "sites": [["Ti", "3j", 0.497, 0.503, 0], ["Ti", "3k", 0.8368, 0.1632, 0.5], ["Mo", "1a", 0, 0, 0], ["Ga", "1d", "1/3", "2/3", 0.5]]}}, "notes_on_the_results": {"notes": ["Weak moments appear on a coarse mesh of k-points, but not on the finest."]}, "run_times": {"relaxation_and_ground_state": ["The learned potential PET-MAD, first guess at the structure, which DFT may not use (8 atoms): 15 s on 4 vCPUs (AMD EPYC).", "r²SCAN single point, 17 runs (8 atoms): from 11 s (441 k-points, light settings) to 3.0 min (891 k-points, spin-polarised) on 4 vCPUs (Intel Xeon), summing to 16 min.", "r²SCAN single point, 4 runs (spin-polarised, light settings): from 10 s (8 atoms, 441 k-points) to 40 s (16 atoms, 216 k-points) on 16 vCPUs (AMD EPYC), summing to 2.0 min.", "r²SCAN relaxation, 2 runs (8 atoms, 392 k-points, spin-polarised, 4 steps): 18 to 29 s each on 16 vCPUs.", "r²SCAN single point with band energies (8 atoms, 441 k-points, bands at 152 k-points): 22 s on 4 vCPUs (Intel Xeon).", "Together these used 1.8 vCPU-hours."]}}